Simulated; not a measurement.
{"material": "amorphous La₁O₁.₀₉N₀.₂₇ on Si", "family": "amorphous insulators on silicon, germanium and other cubic channels", "design": {"channel": "Si", "host": "La", "guest": null, "share": 0.3, "nitrogen": 0.2}, "what": "one periodic stack of amorphous La₁O₁.₀₉N₀.₂₇ and Si(001), with two interfaces", "formula": "La43N15O58Si88", "method": "A stack is periodic, with two abrupt interfaces on Si(001), and has no native oxide, interlayer, hydrogen or fixed charge. The insulator has just enough extra anions to take the electrons of the faces' cut bonds. The insulator was melted and quenched between the faces by the learned potential PET-MAD, with every mass set to 25 u, under restraints that keep the channel whole, its back bonds free of anions, the anions apart and the film unpolarised. Then r²SCAN relaxed it for up to about eight steps at one k-point, with the channel's inner planes held, and lined up the two sides by the potentials at their atoms. The insulator's edges are medians over 6 cells of the glass alone, which PET-MAD quenched and r²SCAN relaxed. They are from PBE0 with 1/ε∞ of exact exchange, in one snapshot of PET-MAD's zero-point and 300 K vibrations. The channel's edges are HSE06's at r²SCAN's lattice, with the valence edge raised as spin–orbit coupling raises r²SCAN's. The code is our DFT code, but for the channel's lattice and spin–orbit shift and the glass's ε∞, which are VASP's.", "check_against_measurements": {"summary": "This method failed its check, against internal photoemission from one group on 12 channels and photoemission from seven groups on silicon. Between channels, a change in the insulator's conduction edge over the channel's valence edge was 0.68 eV off (root mean square), where 0.5 was allowed and predicting no change gives 0.70. A change of insulator was 0.69 eV off for electrons, against 0.64, and 0.87 for holes, against 0.92. Without silica, both were about twice as far off as predicting no change. Against internal photoemission, the conduction edges of insulators other than silica lay 0.5 eV too low on silicon, on average, and 0.5 eV too high on germanium. Barriers for holes were 0.7 eV too high on average, and Al₂O₃'s and HfO₂'s on silicon 0.9 to 2.3 eV too high. Nine of the alloy channels weren't compared, SiGe among them. The channel's gap, which the barrier for electrons subtracts, is unchecked, as are the density, the permittivity and the bonds.", "properties": {}}, "caveats": ["The potential feels no long-range field, and it sets where the ions near the interface end up, and so the interface's dipole. Melting eight pairs again in r²SCAN moved their mean barriers by up to 0.7 eV, and the standard errors leave that out.", "A stack has a gap if r²SCAN gives it over 0.3 eV at its one k-point. The others are averaged in, and the mean is unsound if they are the majority.", "By our own rule, a cell is partly crystallised if its cations' strongest Bragg peak is over half a perfect crystal's. Glassy ones have 0.15 to 0.4 of it, and some lie between.", "The hybrid's gaps of these glasses can miss those of real films by about 2 eV either way. Silica's is 9.9 eV against a measured 8.9 (Afanas'ev and Stesmans, 2000)."], "against_photoemission": "This very pair wasn't compared. In the check's AlLaO₃ on Si, the insulator's conduction edge over the channel's valence edge is within 0.1 eV of one group's measured value, and the barrier for holes is 0.36 eV above what follows from that group's gap of the insulator. In the check's LaLuO₃ on Si, the insulator's conduction edge over the channel's valence edge is 0.12 eV below one group's measured value, and the barrier for holes is 0.21 eV above what follows from that group's gap of the insulator. In the check's LaScO₃ on Si, the insulator's conduction edge over the channel's valence edge is 0.18 eV below one group's measured value, and the barrier for holes is within 0.1 eV of what follows from that group's gap of the insulator. Nitrogen moves the valence edge, and this design may miss by another amount.", "this_stack": {"electron_barrier_ev": 0.922, "hole_barrier_ev": 1.169, "r2scan_gap_at_one_k_point_ev": 1.204}, "mean_of_all_stacks": {"electron_barrier_ev": 1.034, "hole_barrier_ev": 1.057, "percent_with_a_gap": 60.0}, "partly_crystallised": false, "strongest_bragg_peak_of_the_cations": 0.406, "mean_atom_of_the_channel_faces": {"bonds_to_insulator_anions": 2.0, "bonds_to_insulator_cations": 0.0, "bonds_along_the_face": 0.0, "share_with_under_four_bonds": 0.0}, "largest_force_left_ev_angstrom": 0.072, "quench_ps": 13.8, "structure_from_learned_potential": {"lattice_angstrom": [[10.88, 0.0, 0.0], [0.0, 10.88, 0.0], [0.0, 0.0, 32.507]], "sites_fractional": [["Si", 0.9858, 0.977, 0.4217], ["Si", 0.2799, 0.2725, 0.4231], ["Si", 0.0242, 0.5289, 0.4175], ["Si", 0.2271, 0.7401, 0.4205], ["Si", 0.5352, 0.0171, 0.4196], ["Si", 0.7349, 0.231, 0.4184], ["Si", 0.4908, 0.4836, 0.4116], ["Si", 0.7796, 0.77, 0.4214], ["Si", 0.1314, 0.3758, 0.3788], ["Si", 0.3788, 0.1212, 0.3805], ["Si", 0.1227, 0.8749, 0.3766], ["Si", 0.3739, 0.6328, 0.3773], ["Si", 0.633, 0.3716, 0.3742], ["Si", 0.8806, 0.123, 0.3786], ["Si", 0.6355, 0.8737, 0.3779], ["Si", 0.8803, 0.6311, 0.3766], ["Si", 0.0028, 0.2521, 0.3364], ["Si", 0.2515, 0.0013, 0.3365], ["Si", 0.0011, 0.7529, 0.3335], ["Si", 0.2523, 0.5022, 0.3352], ["Si", 0.4994, 0.2469, 0.3351], ["Si", 0.7537, 0.0018, 0.335], ["Si", 0.5028, 0.7537, 0.3357], ["Si", 0.755, 0.5035, 0.3349], ["Si", 0.125, 0.125, 0.2929], ["Si", 0.375, 0.375, 0.2929], ["Si", 0.125, 0.625, 0.2929], ["Si", 0.375, 0.875, 0.2929], ["Si", 0.625, 0.125, 0.2929], ["Si", 0.875, 0.375, 0.2929], ["Si", 0.625, 0.625, 0.2929], ["Si", 0.875, 0.875, 0.2929], ["Si", 0.0, 0.0, 0.251], ["Si", 0.25, 0.25, 0.251], ["Si", 0.0, 0.5, 0.251], ["Si", 0.25, 0.75, 0.251], ["Si", 0.5, 0.0, 0.251], ["Si", 0.75, 0.25, 0.251], ["Si", 0.5, 0.5, 0.251], ["Si", 0.75, 0.75, 0.251], ["Si", 0.125, 0.375, 0.2092], ["Si", 0.375, 0.125, 0.2092], ["Si", 0.125, 0.875, 0.2092], ["Si", 0.375, 0.625, 0.2092], ["Si", 0.625, 0.375, 0.2092], ["Si", 0.875, 0.125, 0.2092], ["Si", 0.625, 0.875, 0.2092], ["Si", 0.875, 0.625, 0.2092], ["Si", 0.0, 0.25, 0.1673], ["Si", 0.25, 0.0, 0.1673], ["Si", 0.0, 0.75, 0.1673], ["Si", 0.25, 0.5, 0.1673], ["Si", 0.5, 0.25, 0.1673], ["Si", 0.75, 0.0, 0.1673], ["Si", 0.5, 0.75, 0.1673], ["Si", 0.75, 0.5, 0.1673], ["Si", 0.125, 0.125, 0.1255], ["Si", 0.375, 0.375, 0.1255], ["Si", 0.125, 0.625, 0.1255], ["Si", 0.375, 0.875, 0.1255], ["Si", 0.625, 0.125, 0.1255], ["Si", 0.875, 0.375, 0.1255], ["Si", 0.625, 0.625, 0.1255], ["Si", 0.875, 0.875, 0.1255], ["Si", 0.9998, 0.9995, 0.0819], ["Si", 0.2474, 0.2508, 0.0851], ["Si", 0.9978, 0.5048, 0.0831], ["Si", 0.2467, 0.7516, 0.0822], ["Si", 0.4994, 0.0024, 0.0838], ["Si", 0.7485, 0.2488, 0.0825], ["Si", 0.5023, 0.5009, 0.0814], ["Si", 0.7525, 0.7462, 0.082], ["Si", 0.1262, 0.3781, 0.0441], ["Si", 0.3721, 0.1305, 0.0432], ["Si", 0.1202, 0.8734, 0.0377], ["Si", 0.3766, 0.6311, 0.0401], ["Si", 0.6279, 0.3729, 0.0383], ["Si", 0.8694, 0.1209, 0.0398], ["Si", 0.6263, 0.8773, 0.0429], ["Si", 0.8777, 0.6241, 0.0369], ["Si", 0.9896, 0.264, 0.0037], ["Si", 0.2702, 0.9889, 0.0008], ["Si", 0.9743, 0.7701, 0.9904], ["Si", 0.2687, 0.4806, 0.0014], ["Si", 0.471, 0.2716, 0.9997], ["Si", 0.7579, 0.9762, 0.9967], ["Si", 0.4914, 0.7761, 0.9984], ["Si", 0.7728, 0.4762, 0.9943], ["La", 0.492, 0.7353, 0.4824], ["La", 0.0181, 0.2632, 0.4695], ["La", 0.5675, 0.3402, 0.6072], ["O", 0.607, 0.6408, 0.5376], ["La", 0.4556, 0.2771, 0.8311], ["O", 0.7294, 0.4687, 0.6229], ["La", 0.4367, 0.6431, 0.5833], ["La", 0.9918, 0.0094, 0.9316], ["La", 0.6537, 0.1289, 0.523], ["La", 0.7513, 0.2477, 0.7351], ["O", 0.2348, 0.0208, 0.9527], ["O", 0.0955, 0.3166, 0.6214], ["O", 0.9757, 0.1664, 0.7085], ["O", 0.216, 0.6493, 0.6824], ["O", 0.0933, 0.9984, 0.8706], ["N", 0.3865, 0.9894, 0.7356], ["La", 0.7484, 0.4935, 0.4918], ["O", 0.3811, 0.8859, 0.9904], ["O", 0.212, 0.6434, 0.5928], ["O", 0.5372, 0.2796, 0.7577], ["O", 0.915, 0.3183, 0.7914], ["O", 0.7285, 0.1901, 0.5906], ["O", 0.3868, 0.3809, 0.4259], ["N", 0.2721, 0.8096, 0.4633], ["La", 0.9534, 0.9797, 0.7468], ["O", 0.2901, 0.3451, 0.7076], ["La", 0.5927, 0.9332, 0.7503], ["O", 0.8759, 0.5209, 0.5469], ["La", 0.1155, 0.3042, 0.7486], ["O", 0.5044, 0.2, 0.9563], ["O", 0.2282, 0.2961, 0.8092], ["O", 0.7265, 0.7089, 0.4628], ["O", 0.3981, 0.5289, 0.7977], ["La", 0.6819, 0.6314, 0.6695], ["La", 0.4346, 0.1666, 0.7001], ["O", 0.7874, 0.2744, 0.4632], ["La", 0.0334, 0.2011, 0.8428], ["O", 0.0967, 0.0841, 0.7834], ["La", 0.2265, 0.2443, 0.5691], ["O", 0.4774, 0.5102, 0.6583], ["O", 0.3153, 0.6675, 0.8839], ["La", 0.4901, 0.4851, 0.7356], ["N", 0.7345, 0.5086, 0.9447], ["La", 0.2963, 0.017, 0.4875], ["O", 0.7598, 0.9497, 0.5544], ["O", 0.5483, 0.5209, 0.4562], ["O", 0.0009, 0.235, 0.5375], ["La", 0.995, 0.508, 0.9251], ["O", 0.8863, 0.3662, 0.9849], ["O", 0.0804, 0.5137, 0.7696], ["La", 0.0685, 0.7773, 0.6318], ["La", 0.1209, 0.0898, 0.6577], ["La", 0.793, 0.7229, 0.5657], ["N", 0.6447, 0.0889, 0.6934], ["La", 0.0303, 0.7935, 0.8503], ["O", 0.4506, 0.1297, 0.5379], ["La", 0.8921, 0.356, 0.5909], ["O", 0.6081, 0.6308, 0.8717], ["O", 0.2324, 0.7959, 0.8056], ["N", 0.8594, 0.8708, 0.9785], ["N", 0.2419, 0.2425, 0.4726], ["O", 0.6239, 0.3482, 0.5309], ["La", 0.2139, 0.4951, 0.8402], ["O", 0.7683, 0.0569, 0.7767], ["La", 0.7374, 0.7345, 0.9211], ["La", 0.1753, 0.6916, 0.5222], ["O", 0.9553, 0.7636, 0.7823], ["La", 0.3931, 0.9706, 0.5914], ["O", 0.8437, 0.8696, 0.8784], ["La", 0.3788, 0.8056, 0.6843], ["O", 0.9597, 0.4722, 0.4582], ["O", 0.0075, 0.7962, 0.5568], ["N", 0.3746, 0.3826, 0.9813], ["La", 0.7436, 0.9837, 0.6317], ["O", 0.238, 0.9103, 0.637], ["N", 0.8202, 0.7691, 0.6364], ["O", 0.0557, 0.2079, 0.9631], ["O", 0.1965, 0.0343, 0.5502], ["O", 0.04, 0.0355, 0.4644], ["N", 0.5218, 0.9332, 0.8285], ["La", 0.5017, 0.527, 0.9233], ["O", 0.0738, 0.8775, 0.7016], ["La", 0.4244, 0.3893, 0.506], ["O", 0.5044, 0.9619, 0.465], ["La", 0.4597, 0.7172, 0.8306], ["O", 0.8793, 0.8772, 0.4355], ["La", 0.1386, 0.7072, 0.7465], ["O", 0.3784, 0.3979, 0.8832], ["N", 0.3766, 0.4017, 0.5785], ["La", 0.9773, 0.0033, 0.5462], ["O", 0.3413, 0.1305, 0.8713], ["O", 0.6285, 0.1314, 0.4335], ["N", 0.516, 0.8124, 0.6296], ["O", 0.3784, 0.8209, 0.5409], ["O", 0.7119, 0.474, 0.7297], ["La", 0.7192, 0.2397, 0.9312], ["La", 0.8851, 0.5311, 0.7971], ["O", 0.1118, 0.3546, 0.889], ["La", 0.2582, 0.4644, 0.6459], ["N", 0.5249, 0.7366, 0.9496], ["La", 0.7304, 0.0261, 0.8452], ["O", 0.2003, 0.5337, 0.9593], ["O", 0.6975, 0.0309, 0.9537], ["O", 0.9716, 0.0115, 0.6181], ["N", 0.6053, 0.1779, 0.8762], ["O", 0.3277, 0.1594, 0.6311], ["N", 0.0313, 0.7334, 0.9418], ["N", 0.9909, 0.5773, 0.8577], ["O", 0.3529, 0.5841, 0.5107], ["La", 0.251, 0.7418, 0.9442], ["O", 0.1273, 0.6283, 0.435], ["La", 0.2595, 0.2574, 0.9274], ["La", 0.4806, 0.0255, 0.9079], ["La", 0.2898, 0.9993, 0.8051], ["O", 0.875, 0.1512, 0.8913], ["O", 0.5443, 0.7233, 0.7285]]}, "structure_after_r2scan": {"lattice_angstrom": [[10.88, 0.0, 0.0], [0.0, 10.88, 0.0], [0.0, 0.0, 32.507]], "sites_fractional": [["Si", 0.984, 0.975, 0.4211], ["Si", 0.2772, 0.2715, 0.4225], ["Si", 0.0232, 0.528, 0.4182], ["Si", 0.2269, 0.7382, 0.4204], ["Si", 0.5326, 0.0162, 0.4191], ["Si", 0.7346, 0.229, 0.4172], ["Si", 0.4896, 0.4806, 0.4116], ["Si", 0.7784, 0.7674, 0.421], ["Si", 0.1297, 0.3756, 0.3789], ["Si", 0.3764, 0.1207, 0.3802], ["Si", 0.1227, 0.8727, 0.3767], ["Si", 0.3738, 0.631, 0.3776], ["Si", 0.6326, 0.3715, 0.3739], ["Si", 0.8803, 0.1212, 0.3779], ["Si", 0.6336, 0.8718, 0.378], ["Si", 0.8803, 0.6295, 0.3766], ["Si", 0.0024, 0.2516, 0.3361], ["Si", 0.2503, 0.0, 0.3361], ["Si", 0.0005, 0.752, 0.3334], ["Si", 0.2518, 0.5014, 0.3352], ["Si", 0.4988, 0.2461, 0.335], ["Si", 0.7523, 0.0001, 0.3348], ["Si", 0.5017, 0.7521, 0.3356], ["Si", 0.7548, 0.5031, 0.3346], ["Si", 0.125, 0.125, 0.2929], ["Si", 0.375, 0.375, 0.2929], ["Si", 0.125, 0.625, 0.2929], ["Si", 0.375, 0.875, 0.2929], ["Si", 0.625, 0.125, 0.2929], ["Si", 0.875, 0.375, 0.2929], ["Si", 0.625, 0.625, 0.2929], ["Si", 0.875, 0.875, 0.2929], ["Si", 0.0, 0.0, 0.251], ["Si", 0.25, 0.25, 0.251], ["Si", 0.0, 0.5, 0.251], ["Si", 0.25, 0.75, 0.251], ["Si", 0.5, 0.0, 0.251], ["Si", 0.75, 0.25, 0.251], ["Si", 0.5, 0.5, 0.251], ["Si", 0.75, 0.75, 0.251], ["Si", 0.125, 0.375, 0.2092], ["Si", 0.375, 0.125, 0.2092], ["Si", 0.125, 0.875, 0.2092], ["Si", 0.375, 0.625, 0.2092], ["Si", 0.625, 0.375, 0.2092], ["Si", 0.875, 0.125, 0.2092], ["Si", 0.625, 0.875, 0.2092], ["Si", 0.875, 0.625, 0.2092], ["Si", 0.0, 0.25, 0.1673], ["Si", 0.25, 0.0, 0.1673], ["Si", 0.0, 0.75, 0.1673], ["Si", 0.25, 0.5, 0.1673], ["Si", 0.5, 0.25, 0.1673], ["Si", 0.75, 0.0, 0.1673], ["Si", 0.5, 0.75, 0.1673], ["Si", 0.75, 0.5, 0.1673], ["Si", 0.125, 0.125, 0.1255], ["Si", 0.375, 0.375, 0.1255], ["Si", 0.125, 0.625, 0.1255], ["Si", 0.375, 0.875, 0.1255], ["Si", 0.625, 0.125, 0.1255], ["Si", 0.875, 0.375, 0.1255], ["Si", 0.625, 0.625, 0.1255], ["Si", 0.875, 0.875, 0.1255], ["Si", 0.9993, 0.9997, 0.0827], ["Si", 0.2459, 0.2518, 0.0853], ["Si", 0.9968, 0.5049, 0.0834], ["Si", 0.2465, 0.7517, 0.0825], ["Si", 0.498, 0.0027, 0.0843], ["Si", 0.7474, 0.2496, 0.0832], ["Si", 0.5017, 0.5002, 0.0821], ["Si", 0.7511, 0.7477, 0.0821], ["Si", 0.1237, 0.3785, 0.0442], ["Si", 0.3699, 0.1298, 0.044], ["Si", 0.1168, 0.8721, 0.0385], ["Si", 0.3759, 0.6294, 0.0411], ["Si", 0.6247, 0.3713, 0.039], ["Si", 0.8681, 0.1204, 0.0415], ["Si", 0.623, 0.8781, 0.0432], ["Si", 0.8752, 0.6234, 0.0373], ["Si", 0.9853, 0.2638, 0.0044], ["Si", 0.2665, 0.9882, 0.0018], ["Si", 0.9706, 0.7698, 0.9913], ["Si", 0.2665, 0.4815, 0.0021], ["Si", 0.4673, 0.2696, 0.0004], ["Si", 0.7563, 0.9785, 0.9983], ["Si", 0.4868, 0.7759, 0.9994], ["Si", 0.7681, 0.4757, 0.9954], ["La", 0.4918, 0.7326, 0.4826], ["La", 0.016, 0.2607, 0.4703], ["La", 0.5482, 0.2979, 0.604], ["O", 0.6066, 0.6342, 0.5374], ["La", 0.4461, 0.2803, 0.8307], ["O", 0.7041, 0.4303, 0.6294], ["La", 0.4403, 0.6351, 0.5836], ["La", 0.9742, 0.0109, 0.9315], ["La", 0.6495, 0.1146, 0.5201], ["La", 0.7419, 0.2522, 0.7345], ["O", 0.2324, 0.0196, 0.9538], ["O", 0.0857, 0.3162, 0.6223], ["O", 0.9702, 0.1712, 0.7089], ["O", 0.1843, 0.65, 0.6827], ["O", 0.0807, 0.0016, 0.8713], ["N", 0.3796, 0.9987, 0.7415], ["La", 0.7437, 0.4853, 0.4923], ["O", 0.3744, 0.8819, 0.9932], ["O", 0.219, 0.6477, 0.5944], ["O", 0.5335, 0.2852, 0.7569], ["O", 0.9086, 0.3231, 0.7902], ["O", 0.7177, 0.1669, 0.589], ["O", 0.3864, 0.3773, 0.4256], ["N", 0.2738, 0.809, 0.4629], ["La", 0.9368, 0.9865, 0.7482], ["O", 0.2903, 0.3565, 0.7084], ["La", 0.5768, 0.9352, 0.7532], ["O", 0.8627, 0.5051, 0.55], ["La", 0.1073, 0.311, 0.7488], ["O", 0.4995, 0.1973, 0.9574], ["O", 0.2149, 0.2987, 0.8094], ["O", 0.7255, 0.7051, 0.4624], ["O", 0.3993, 0.5123, 0.8025], ["La", 0.6867, 0.6065, 0.6684], ["La", 0.4267, 0.1666, 0.7013], ["O", 0.7871, 0.271, 0.4622], ["La", 0.0232, 0.2071, 0.8438], ["O", 0.0834, 0.0852, 0.7846], ["La", 0.2186, 0.2433, 0.5716], ["O", 0.4495, 0.5659, 0.6634], ["O", 0.3132, 0.6632, 0.8847], ["La", 0.4767, 0.4899, 0.7386], ["N", 0.7289, 0.5079, 0.946], ["La", 0.2917, 0.0162, 0.4875], ["O", 0.758, 0.9388, 0.5504], ["O", 0.5454, 0.5179, 0.4564], ["O", 0.9914, 0.2292, 0.5381], ["La", 0.9883, 0.511, 0.926], ["O", 0.8817, 0.3663, 0.9865], ["O", 0.0747, 0.5206, 0.7701], ["La", 0.0594, 0.7762, 0.6331], ["La", 0.1105, 0.0838, 0.66], ["La", 0.7961, 0.7189, 0.5632], ["N", 0.6337, 0.0887, 0.6928], ["La", 0.0173, 0.7941, 0.8515], ["O", 0.4507, 0.1295, 0.5416], ["La", 0.8779, 0.3397, 0.5925], ["O", 0.6015, 0.6313, 0.872], ["O", 0.2187, 0.7934, 0.8081], ["N", 0.8543, 0.8693, 0.9809], ["N", 0.2403, 0.2411, 0.4723], ["O", 0.6191, 0.3353, 0.5297], ["La", 0.2058, 0.4969, 0.8416], ["O", 0.7517, 0.0672, 0.7777], ["La", 0.7283, 0.7328, 0.9215], ["La", 0.1805, 0.6961, 0.5238], ["O", 0.9415, 0.7695, 0.7828], ["La", 0.3831, 0.9668, 0.5925], ["O", 0.8355, 0.8759, 0.8811], ["La", 0.3817, 0.7858, 0.6831], ["O", 0.9585, 0.4721, 0.4592], ["O", 0.0068, 0.7916, 0.5563], ["N", 0.3712, 0.3813, 0.9827], ["La", 0.7225, 0.9674, 0.6329], ["O", 0.2376, 0.9086, 0.6414], ["N", 0.8208, 0.745, 0.6348], ["O", 0.0489, 0.206, 0.9638], ["O", 0.1922, 0.0321, 0.5504], ["O", 0.0386, 0.0338, 0.4638], ["N", 0.5148, 0.9328, 0.8346], ["La", 0.4889, 0.5296, 0.9231], ["O", 0.052, 0.8871, 0.7013], ["La", 0.4194, 0.3856, 0.5062], ["O", 0.5036, 0.9654, 0.4655], ["La", 0.4564, 0.716, 0.8287], ["O", 0.8774, 0.8756, 0.4351], ["La", 0.124, 0.7188, 0.7472], ["O", 0.3681, 0.3948, 0.8847], ["N", 0.3728, 0.4015, 0.5797], ["La", 0.9714, 0.0007, 0.5471], ["O", 0.3295, 0.1294, 0.8713], ["O", 0.6276, 0.1298, 0.4319], ["N", 0.5218, 0.8326, 0.6324], ["O", 0.3791, 0.8166, 0.5412], ["O", 0.7111, 0.4838, 0.7315], ["La", 0.708, 0.2496, 0.9306], ["La", 0.8751, 0.5344, 0.7959], ["O", 0.1052, 0.3573, 0.8906], ["La", 0.2462, 0.4719, 0.6473], ["N", 0.519, 0.7385, 0.9505], ["La", 0.7223, 0.0327, 0.8465], ["O", 0.2012, 0.5377, 0.9602], ["O", 0.7059, 0.0402, 0.9553], ["O", 0.9684, 0.0045, 0.6186], ["N", 0.596, 0.1866, 0.8755], ["O", 0.3322, 0.1634, 0.6306], ["N", 0.0265, 0.7351, 0.9428], ["N", 0.9773, 0.5802, 0.859], ["O", 0.3523, 0.5809, 0.5116], ["La", 0.2445, 0.747, 0.943], ["O", 0.1268, 0.6277, 0.4352], ["La", 0.2531, 0.2557, 0.9285], ["La", 0.474, 0.0252, 0.9064], ["La", 0.2732, 0.002, 0.809], ["O", 0.8649, 0.1594, 0.8912], ["O", 0.5088, 0.722, 0.7442]]}, "definitions": "The barrier for holes is the channel's valence edge less the insulator's, and that for electrons is the insulator's conduction edge less the channel's. By our own rule, the glass's valence edge passes over one filled level for every 20 anions, which in oxides usually puts it 0.2 to 0.7 eV under the highest, and with nitrogen can put it further. Its conduction edge passes over up to as many empty levels that are spread over fewer than ten atoms.", "run_times": ["r²SCAN and HSE06 on the channel's crystal in our DFT code (8 atoms): 26 s on 16 vCPUs (Intel Xeon).", "melt, quench and vibrations of the glass with PET-MAD, 6 runs (92 atoms): 1,346 to 2,414 s each on 4 vCPUs (AMD EPYC).", "r²SCAN relaxation of the glass in our DFT code, 6 runs (92 atoms): 142 to 926 s each on 16 vCPUs (AMD EPYC, Intel Xeon).", "levels of the glass in our DFT code, once with HSE06 and twice with dielectric-dependent PBE0, 6 runs (92 atoms): 283 to 610 s each on 16 vCPUs (AMD EPYC, Intel Xeon).", "melt and quench of the insulator on the channel with PET-MAD, 10 runs (204 atoms): 476 to 1,217 s each on 16 vCPUs (AMD EPYC, Intel Xeon).", "r²SCAN relaxation of the stack in our DFT code, 10 runs (204 atoms): 162 to 418 s each on 16 vCPUs (AMD EPYC, Intel Xeon)."]}